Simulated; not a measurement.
{"title": "A matched pair for the selective deposition of SiO₂: SiH(NMe₂)₃, with BuSH as the inhibitor, on Cu(111) and on SiO₂", "precursor": "SiH(NMe₂)₃ [tris(dimethylamino)silane]", "inhibitor": "BuSH [butanethiol]", "co-reactant": "H₂O [water]", "series": ["Selective deposition: SiH(NMe₂)₃ [tris(dimethylamino)silane], after BuSH [butanethiol], on two surfaces. The first is each member in turn, and the second is amorphous SiO₂ with 4.1 OH per nm²", "Selective deposition: each precursor, after BuSH [butanethiol], on two surfaces. The first is bare Cu(111), and the second is amorphous SiO₂ with 4.1 OH per nm²"], "method": "Plane-wave PAW DFT, on periodic slabs. Learned potentials quenched any glass and proposed the poses and paths, and r²SCAN+rVV10 refined the lowest, so it gives the structures, bond lengths and charges. The other functionals' energies are single points on those structures, with hybrids only where the slab has a gap. A lower pose or path may exist, and only a few sorts of first reaction were searched. On a layer those were up to three sorts at what is left of the surface, and one attack on the inhibitor.", "known_errors": "Such calculations failed our test of whether they predict a measured selectivity. A kinetic rule, which we fixed beforehand, turned their energies into a call of growth on one surface, on the other, or with no selectivity. It was right for 22 of 50 published cases (44%), where always saying “no selectivity” is right for 25. Of the 25 selective cases it got 6 and had 3 backwards, and it called 9 of the other 25 selective. Where all the functionals agreed it was right for 19 of 38. On 24 further cases it got 11, as does that same guess. This tests the slabs, the energies and that rule together, and says nothing of any one energy's accuracy. The simpler comparisons of rates that are given here weren't tested themselves, and neither they nor the methods' agreement should be read as a forecast of whether or where a film grows. Each surface is one small, ideal patch, which is taken to stay as it is. A rate is that of the most reactive site that was found, however scarce, so a face with few such sites can seem as reactive as one with many. Steps, grain boundaries, dirt, later reactions, the precursor's decomposition in the gas and the growth of nuclei are left out, so a ratio of first steps' rates isn't a film's selectivity. This method's transition states missed our check against measurements: r²SCAN+rVV10 put 18 of 19, mostly of small molecules on silicon and metals, lower against the gas than experiments do, and was off by 0.38 eV on average (76% of their mean size, or 3.7 decades in a rate at 250 °C), and rev-vdW-DF2 by 0.30 eV (59%). A second check judged r²SCAN+rVV10's mean errors by pass marks that we fixed beforehand. Its measurements are mostly of small molecules, and its desorptions mostly of weakly bound ones, near 200 K. The 55 free-energy barriers to desorption from metals were 22% off, mostly too high, which passes, but is no better than guessing one value for all (rev-vdW-DF2 was 30% off, mostly too low, and misses). Without Au and Ag r²SCAN+rVV10's error is 32%, which would miss. The 31 on bare oxides and graphite were 18% off, which passes (rev-vdW-DF2 was 29% off, and misses). The 20 prefactors of desorption were 1.5 decades off, mostly too high, which only just passes, but is no better than guessing one value for all. The 16 free-energy barriers to a first reaction on metals were 26% off, mostly too low, which misses (rev-vdW-DF2 was 26% off, mostly too low, and misses). The 14 free-energy barriers to a layer's decomposition on metals were 51% off, mostly too high, which misses, and is no better than guessing one value for all (rev-vdW-DF2 was 50% off, and misses). The worst was four times too high, in a perfect layer that left its fragments no free site, and 3 more layers gave no value. The 10 chances that a precursor reacts at a collision were 4.2 decades off, too high in 8, which misses, and is no better than guessing one value for all (rev-vdW-DF2 was 4.0 decades off, too high in 8, and misses). About half of those references are our estimates from the dose that saturates a face, whereas the calculation is for its best site. The 12 chances that H₂ or CH₄ reacts at a collision with a metal were 1.6 decades off, too high in 12, which passes (rev-vdW-DF2 was 1.0 decades off, too high in 10, and passes). The 43 full layers' densities were 27% off, which misses. On metals the outcome was right for 42 of 43 molecules that react on heating, and 18 of 27 that leave whole, which misses. Another 5 of its slowest cases hadn't ended. No rate was checked for a precursor of Mo, Ru or Hf, on a native oxide, or for any precursor on a layer. The SiO₂ slab isn't in its lowest form. The values here count from the slab as it was prepared, unless they say otherwise.", "definitions": "Energies are electronic ones, in eV, with no zero-point term. A binding energy, a top and a reaction energy count from the surface and the molecule apart, and are negative where they lie lower. A reaction's top is its highest saddle, or what stands in for one, and its products may lie higher still. Its barrier is that top above the whole molecule's bound state, as it's given. No barrier was searched between that state and the gas or a path's start, so the desorption barrier is taken as the binding's size. A reaction's values are those of the site where its path was followed, and its product may lie lower at another. A table of the fastest reaction's rates takes each method's own fastest at each temperature. But on a layer each reaction's way in from the gas was followed too, and gives the top where it's the harder step. A layer's loss counts from the intact layer, with any co-reactant apart. It's that of one of the better-held molecules, so a weaker one may go sooner, and the last ones later. A method that has no value for it is given r²SCAN+rVV10's in the fates. Those and the uptakes are a freshly dosed layer's, before any co-reactant. A star marks what is bound to the surface, and ·H a molecule or ligand that has taken up a hydrogen.", "rates": {"about": "Rates are by transition-state theory, from each named method's energies on r²SCAN+rVV10's structures, with a value for each temperature. The spread is the range of the methods' logarithms. rev-vdW-DF2 and optB88-vdW are close kin, so their agreement shows little. Gases are ideal, with their translation, rigid rotation, symmetry number and spin. Calculated vibrations are r²SCAN+rVV10's harmonic ones, of the whole molecule and of the surface's light atoms that it engages. A small imaginary one counts as real, and any under 50 cm⁻¹ is raised to that. Estimated vibrations come from a rule of ours, which turns a gas's rigid motions into soft vibrations and is fitted to calculated ones, so their prefactors are only typical ones. On 919 calculated states, most of them outside that fit, it misses the free energy's thermal part by 12% on average (about 13-fold in a rate at 280 °C), and by far more with bulky ligands, so it's shifted to match a like calculated state where there is one. For a bulky precursor that is bonded or reacting on an insulator's layer, that shift instead comes from fits of ours to how tightly its structure is held, made on about 4,000 calculated states. With each face left out in turn, they miss those states' thermal part by 5% on average (about threefold in a rate at 250 °C). They're less sure in the most crowded states, and at a top that is no saddle. On a conductor's layer the same fits are used, and are less sure, since they were made on insulators. They're corrected there by half of their mean miss on the clean face, for that precursor or else for others. Every site is taken to cover 0.2 nm², to match the calculated one, to ignore its neighbours and to trap each molecule that strikes it while it's empty. Desorption follows from that by detailed balance. “At once” marks a constant over kT/h, about 10¹³ s⁻¹, where this theory fails and no spread is given. A reaction's rate is how fast an unreacted site is converted for good, if that were its only reaction. A product can fall back until its by-product leaves, or until a further step uses it up, which is assumed to take a second. Only the time that a site spends unreacted is counted, so a rate can exceed that step's. A layer's group that leaves as a molecule counts as lost only once it's in the gas. An H atom that splits off an arriving molecule on a metal is assumed not to return. The rate includes the wait for a molecule, so it can't exceed the collisions, and methods that all reach that limit may still differ on the barrier. Tunnelling, other conformers and a weakly bound molecule's free gliding are left out, so the spread isn't the whole error. These are single steps on an ideal face, and not rates of growth.", "celsius": [150, 250, 350], "pressures_Pa": {"precursor": 10, "inhibitor": 100, "co-reactant": 100}}, "surfaces": {"Cu(111)": {"is": "bare Cu(111)", "work_function_eV": {"r²SCAN+rVV10": 4.93}}, "SiO₂": {"is": "amorphous SiO₂ with 4.1 OH per nm²", "note": "This is one patch of 1.5 nm² of one glass, whose sites differ from each other and from other patches'. It has strained small rings, and hollows about 5 Å deep.", "slab's_band_edges_from_the_vacuum_eV": {"r²SCAN+rVV10": {"highest_filled": -8.15, "lowest_empty": -1.93}, "HSE06-D3(BJ)": {"highest_filled": -9.09, "lowest_empty": -1.75}}}}, "precursor_on_the_clean_surfaces": {"Cu(111)": {"cell": "0.88 nm², 64 atoms before the gas, 4×4 k-points and 510 eV", "whole_molecule": {"held_by": "1 bond between its N and the face's Cu", "shortest_distances_Å": {"its N to the face's Cu": 2.28}, "its_most_stretched_bond": "Si–N, by 3%", "bader_charge_of_the_bound_molecule_e": 0.02, "binding_energy_eV": {"r²SCAN+rVV10": -1.15, "rev-vdW-DF2": -0.75, "optB88-vdW": -0.91, "spread": "0.40 eV (35%)"}, "vibrations": "calculated", "desorption": {"log10_prefactor_per_second_at_250_C": 19.0, "log10_rate_constant_per_second": {"r²SCAN+rVV10": [6.1, 8.6, 10.3], "rev-vdW-DF2": [10.9, 12.5, "at once"], "optB88-vdW": [9.1, 11.0, 12.3], "spread": [4.8, 3.9, null]}}}, "fastest_reaction_by_r²SCAN+rVV10_at_250_C": {"equation": "SiH(NMe₂)₃ → Si(NMe₂)₃* + H*", "doubts": ["Some of these results are doubtful; see the notes after them."], "sort": "scission of its Si–H bond", "lengths_at_its_top_Å": {"Si–H, parting": 1.71}, "bader_charge_of_the_gas's_atoms_at_its_end_e": -0.32, "reaction_energy_eV": {"r²SCAN+rVV10": -1.59, "rev-vdW-DF2": -1.0, "optB88-vdW": -1.04, "spread": "0.59 eV (37%)"}, "vibrations": "calculated", "log10_prefactor_per_second_at_250_C": 12.8, "notes_on_the_results": {"doubts": ["By r²SCAN+rVV10 at 250 °C its H could return within a second, so its rate holds only if that H is carried off.", "Its reaction energy is that of a lower form of the product, to which no way was calculated."]}}, "other_reactions": [{"equation": "SiH(NMe₂)₃ → SiH(NMe₂)₂* + NMe₂*", "r²SCAN+rVV10": {"reaction_energy_eV": -0.99}, "notes_on_the_results": {"doubts": ["At 250 °C its product mostly falls back."]}}]}, "SiO₂": {"cell": "1.45 nm², 101 atoms before the gas, 1×1 k-points and 540 eV", "whole_molecule": {"held_by": "2 hydrogen bonds between its N and the face's H", "shortest_distances_Å": {"its N to the face's H": 1.69}, "bader_charge_of_the_bound_molecule_e": 0.16, "binding_energy_eV": {"r²SCAN+rVV10": -1.26, "rev-vdW-DF2": -1.2, "optB88-vdW": -1.51, "HSE06-D3(BJ)": -1.34, "ωB97M-V": -1.24, "spread": "0.31 eV (25%)"}, "vibrations": "calculated", "desorption": {"log10_prefactor_per_second_at_250_C": 19.8, "log10_rate_constant_per_second": {"r²SCAN+rVV10": [6.1, 8.7, 10.5], "rev-vdW-DF2": [6.8, 9.3, 11.0], "optB88-vdW": [3.2, 6.4, 8.5], "HSE06-D3(BJ)": [5.2, 8.0, 9.9], "ωB97M-V": [6.4, 9.0, 10.7], "spread": [3.6, 2.9, 2.5]}}}, "fastest_reaction_by_r²SCAN+rVV10_at_250_C": {"equation": "O–H* + SiH(NMe₂)₃ → O–SiH(NMe₂)₂* + HNMe₂", "sort": "exchange of its NMe₂ with the face's O–H", "lengths_at_its_top_Å": {"O–H, parting": 1.69, "H–N, forming": 1.01, "Si–O, forming": 1.83}, "desorption_barrier_of_the_by_product_eV": {"r²SCAN+rVV10": 0.26, "rev-vdW-DF2": 0.21, "optB88-vdW": 0.32, "HSE06-D3(BJ)": 0.24, "ωB97M-V": 0.27, "spread": "0.11 eV (42%)"}, "vibrations": "calculated", "log10_prefactor_per_second_at_250_C": 12.4}, "other_reactions": [{"equation": "O–H* + SiH(NMe₂)₃ → O–Si(NMe₂)₃* + H₂", "r²SCAN+rVV10": {"the_same_with_the_product_settled_to_a_lower_form_which_the_rates_do_not_use_eV": -1.94}}]}}, "inhibitor_on_the_clean_surfaces": {"Cu(111)": {"cell": "0.88 nm², 64 atoms before the gas, 4×4 k-points and 510 eV", "whole_molecule": {"held_by": "1 bond between its S and the face's Cu", "shortest_distances_Å": {"its S to the face's Cu": 2.34}, "bader_charge_of_the_bound_molecule_e": 0.05, "binding_energy_eV": {"r²SCAN+rVV10": -1.14, "rev-vdW-DF2": -0.9, "optB88-vdW": -1.0, "spread": "0.24 eV (21%)"}, "vibrations": "calculated", "desorption": {"log10_prefactor_per_second_at_250_C": 17.3, "log10_rate_constant_per_second": {"r²SCAN+rVV10": [4.6, 7.0, 8.7], "rev-vdW-DF2": [7.4, 9.3, 10.6], "optB88-vdW": [6.3, 8.4, 9.9], "spread": [2.8, 2.3, 1.9]}}}, "fastest_reaction_by_r²SCAN+rVV10_at_250_C": {"equation": "BuSH → SBu* + H*, by S–H scission", "doubts": ["Some of these results are doubtful; see the notes after them."], "sort": "scission of its S–H bond", "lengths_at_its_top_Å": {"S–H, parting": 1.67}, "bader_charge_of_the_gas's_atoms_at_its_end_e": -0.68, "vibrations": "calculated", "log10_prefactor_per_second_at_250_C": 13.1, "notes_on_the_results": {"doubts": ["Its reaction energy is that of a lower form of the product, to which no way was calculated."]}}, "other_reactions": [{"equation": "BuSH → SH* + C₄H₉*", "doubts": ["Some of these results are doubtful; see the notes after them."], "notes_on_the_results": {"doubts": ["At 250 °C its product mostly falls back.", "Its reaction energy is that of a lower form of the product, to which no way was calculated."]}}]}, "SiO₂": {"cell": "1.45 nm², 101 atoms before the gas, 1×1 k-points and 540 eV", "whole_molecule": {"held_by": "2 hydrogen bonds between its S and the face's H", "shortest_distances_Å": {"its S to the face's H": 2.17}, "bader_charge_of_the_bound_molecule_e": 0.09, "binding_energy_eV": {"r²SCAN+rVV10": -0.94, "rev-vdW-DF2": -0.9, "optB88-vdW": -1.14, "HSE06-D3(BJ)": -1.03, "ωB97M-V": -0.94, "spread": "0.24 eV (26%)"}, "vibrations": "calculated", "desorption": {"log10_prefactor_per_second_at_250_C": 17.4, "log10_rate_constant_per_second": {"r²SCAN+rVV10": [7.6, 9.5, 10.8], "rev-vdW-DF2": [8.1, 9.9, 11.1], "optB88-vdW": [5.2, 7.5, 9.1], "HSE06-D3(BJ)": [6.5, 8.6, 10.0], "ωB97M-V": [7.6, 9.5, 10.8], "spread": [2.9, 2.4, 2.0]}}}, "fastest_reaction_by_r²SCAN+rVV10_at_250_C": {"equation": "OH* + BuSH → SBu* + H₂O", "sort": "condensation of its S–H with the face's O–H group", "lengths_at_its_top_Å": {"S–H, parting": 1.68, "Si–O, parting": 1.74, "H–O, forming": 1.16, "Si–S, forming": 2.47}, "desorption_barrier_of_the_by_product_eV": {"r²SCAN+rVV10": 0.2, "rev-vdW-DF2": 0.06, "optB88-vdW": 0.13, "HSE06-D3(BJ)": 0.06, "ωB97M-V": 0.17, "spread": "0.14 eV (70%)"}, "vibrations": "calculated", "log10_prefactor_per_second_at_250_C": 11.9}, "other_reactions": [{"equation": "BuSH → SBu* + H*, by S–H scission, opening one of the face's Si–O bonds", "notes_on_the_results": {"doubts": ["At 250 °C its product mostly falls back.", "A path with a saddle 0.12 eV lower was passed over, for its poorer product or its other stages."]}}]}}, "inhibitor_layers": {"Cu(111)": {"form": "a layer of C₄H₉S from BuSH, held by S–Cu bonds (BuSH → C₄H₉S* + ½ H₂)", "molecules_in_the_cell": 9, "molecules_per_nm2": 6.1, "height_Å": 7.9, "bonds_to_the_face": {"S–Cu": {"for_each_molecule": 3.0, "mean_Å": 2.31}}, "share_of_the_face_hidden_from_above": 0.97, "widest_opening_from_above_Å": 0.4, "widest_opening_with_one_missing_Å": 2.2, "energy_of_adding_the_first_eV": {"r²SCAN+rVV10": -1.59, "rev-vdW-DF2": -1.2, "optB88-vdW": -1.23, "spread": "0.39 eV (25%)"}, "loss_by_heat": {"equation": "C₄H₉S* → C₄H₉* + S*", "doubts": ["Some of these results are doubtful; see the notes after them."], "reaction_energy_eV": {"r²SCAN+rVV10": 1.39, "rev-vdW-DF2": 1.29, "optB88-vdW": 1.25, "spread": "0.14 eV (10%)"}, "vibrations": "calculated and estimated", "log10_rate_of_crossing_its_top_per_molecule_per_second": {"r²SCAN+rVV10": [-5.1, -1.6, 0.7], "rev-vdW-DF2": [-3.7, -0.5, 1.7], "optB88-vdW": [-3.4, -0.3, 1.9], "spread": [1.7, 1.3, 1.2]}, "notes_on_the_results": {"doubts": ["By r²SCAN+rVV10 at 250 °C its product mostly falls back, so its rate of crossing is an upper limit on its decomposing by this path.", "In C₄H₉S* → C₄H₉* + S* nothing was followed to the gas. Its products lie where the path ended, which may be far above their lowest places. So the molecule may decompose nearly as fast as it crosses that top."]}}, "loss_by_H₂O": {"equation": "C₄H₉S* + H₂O → BuSH + OH*", "doubts": ["Some of these results are doubtful; see the notes after them."], "reaction_energy_with_the_by_product_in_the_gas_eV": {"r²SCAN+rVV10": 1.75, "rev-vdW-DF2": 1.65, "optB88-vdW": 1.76, "spread": "0.11 eV (6%)"}, "the_same_with_the_product_settled_to_a_lower_form_which_the_rates_do_not_use_eV": {"r²SCAN+rVV10": 1.51, "rev-vdW-DF2": 1.42, "optB88-vdW": 1.52, "spread": "0.10 eV (7%)"}, "vibrations": "calculated", "notes_on_the_results": {"doubts": ["A stretch of its way has no located saddle, and a higher one may lie there.", "This is of H₂O's binding. No bound state of the whole molecule was found."]}}}, "SiO₂": {"form": "a layer of C₄H₉S from BuSH, held by S–Si bonds, in place of some of the face's OH (BuSH + OH* → C₄H₉S* + H₂O)", "molecules_in_the_cell": 5, "molecules_per_nm2": 3.4, "height_Å": 3.5, "bonds_to_the_face": {"S–Si": {"for_each_molecule": 1.0, "mean_Å": 2.11}}, "share_of_the_face_hidden_from_above": 0.94, "widest_opening_from_above_Å": 1.6, "widest_opening_with_one_missing_Å": 2.4, "face's_protons_left_in_the_cell": {"O–H": 1}, "energy_of_adding_the_first_eV": {"r²SCAN+rVV10": 0.24, "rev-vdW-DF2": 0.19, "optB88-vdW": 0.06, "HSE06-D3(BJ)": 0.06, "ωB97M-V": 0.2, "spread": "0.18 eV (75%)"}, "notes_on_the_results": {"doubts": ["By r²SCAN+rVV10 this form wouldn't be taken up in 100 s at 100 Pa and then stay for a second, between 100 and 300 °C, so the layer may not form.", "At 200 °C, with the inhibitor at 100 Pa and what it gives off at 0.1 Pa, this layer's free energy is about 1.7 eV a cell above that of the clean face, by r²SCAN+rVV10 and a lone molecule's thermal terms. So it would fill only with more of the inhibitor, or less of that gas."]}}}, "precursor_on_a_full_layer": {"Cu(111)": {"note": "These take the layer as given, though r²SCAN+rVV10 doesn't show it to stay at 350 °C.", "cell": "1.48 nm², with 234 atoms in the slab and its layer, 2×2 k-points and a cutoff of 510 eV", "not_searched": ["The clean face's reaction SiH(NMe₂)₃ → SiH(NMe₂)₂* + NMe₂* wasn't searched here."], "whole_molecule": {"held_by": "no bond or hydrogen bond, going by distances", "shortest_distances_Å": {"its Si to an inhibitor's H": 3.07}, "height_of_its_Si_above_the_undisturbed_layer's_highest_heavy_atom_Å": 3.0, "bader_charge_of_the_bound_molecule_e": 0.01, "binding_energy_eV": {"r²SCAN+rVV10": -0.43, "rev-vdW-DF2": -0.4, "optB88-vdW": -0.64, "spread": "0.24 eV (56%)"}, "vibrations": "estimated", "desorption": {"log10_rate_constant_per_second": {"r²SCAN+rVV10": ["at once", "at once", "at once"], "rev-vdW-DF2": ["at once", "at once", "at once"], "optB88-vdW": [12.0, "at once", "at once"]}}}}, "SiO₂": "It wasn't calculated, since this layer isn't shown to stay at any of these temperatures, by any of the methods."}, "precursor_on_a_layer_with_one_molecule_missing": {"Cu(111)": {"note": "These take the layer as given, though r²SCAN+rVV10 doesn't show it to stay at 350 °C.", "cell": "1.48 nm², with 220 atoms in the slab and its layer, 2×2 k-points and a cutoff of 510 eV", "not_searched": ["The clean face's reaction SiH(NMe₂)₃ → SiH(NMe₂)₂* + NMe₂* wasn't searched here."], "whole_molecule": {"held_by": "no bond or hydrogen bond, going by distances", "shortest_distances_Å": {"its H to an inhibitor's H": 2.25}, "height_of_its_Si_above_the_undisturbed_layer's_highest_heavy_atom_Å": 2.6, "bader_charge_of_the_bound_molecule_e": 0.01, "binding_energy_eV": {"r²SCAN+rVV10": -0.5, "rev-vdW-DF2": -0.43, "optB88-vdW": -0.72, "spread": "0.29 eV (58%)"}, "vibrations": "estimated", "desorption": {"log10_rate_constant_per_second": {"r²SCAN+rVV10": ["at once", "at once", "at once"], "rev-vdW-DF2": ["at once", "at once", "at once"], "optB88-vdW": [11.1, 12.5, "at once"]}}}}, "SiO₂": "It wasn't calculated, since this layer isn't shown to stay at any of these temperatures, by any of the methods."}, "comparison": {"about": "These are calculated steps on ideal slabs, and no forecast of whether or where a film grows, even where the methods agree. A rule that we built on such steps called 22 of 50 published cases of selective deposition rightly (44%), where always saying “no selectivity” gets 25. What follows comes from the same states as the rates above. The precursor's uptake is how often an empty site gains it for at least a second. Where the bound molecule stays that long, every collision is assumed to count, less any that a calculated saddle before that state turns back. Otherwise it's the collisions times the chance of its likeliest reaction that leaves its central atom there. It has a range where a product can fall back or carry that atom off, or where the whole molecule, if it ignored its neighbours, would fill most sites but leaves within a second, as the further step that uses that state up takes a second or no time. Where r²SCAN+rVV10 has a by-product leave within that second, its calculated exit is the further step, and gives no range. By our own criterion the inhibitor stays where a lone molecule takes the layer's form within 100 s at 100 Pa, and then can't return to the gas within a second. A form that loses an H to a metal, or an acidic one to a bare metallic nitride's N or a metal's adsorbed O (whose hop to the metal is assumed), stays instead unless it's over 0.2 eV uphill in free energy, with that H adsorbed or gone as H₂ at 0.1 Pa, and always where we lack the H's energy. The layer is then taken to be complete, unless heat removes one of its molecules, or takes one over the top of a scission on a metal (other than a β hydrogen's), within a second, which may only thin it, and the precursor then has no rate. Nor has it where a form that wouldn't last crosses such a top, or loses one of two fragments other than H, sooner than it returns to the gas. Otherwise, where no form stays the surface is taken to be clean, though a few molecules may still break there, and where only another form does, whose layer wasn't calculated, the precursor has no rate. A layer is full by our own cut-off on what a further molecule gains, and a missing molecule's site is as it was before the inhibitor came. Further bonds, cross-links and reactions of a molecule's leftover ligands are left out, and only a few sorts of loss were searched. A form that has given off a by-product is assumed not to return, though on a hydroxylated oxide it might, by taking a neighbouring OH's proton.", "the_inhibitor's_fate": {"Cu(111)": {"r²SCAN+rVV10": ["stays", "stays", "may decompose"], "rev-vdW-DF2": ["stays", "stays", "may decompose"], "optB88-vdW": ["stays", "stays", "thins or decomposes"]}, "SiO₂": {"r²SCAN+rVV10": ["reacts too slowly to stay", "reacts too slowly to stay", "reacts too slowly to stay"], "rev-vdW-DF2": ["reacts too slowly to stay", "reacts too slowly to stay", "reacts too slowly to stay"], "optB88-vdW": ["reacts too slowly to stay", "reacts too slowly to stay", "reacts too slowly to stay"], "HSE06-D3(BJ)": ["reacts too slowly to stay", "reacts too slowly to stay", "reacts too slowly to stay"], "ωB97M-V": ["reacts too slowly to stay", "reacts too slowly to stay", "reacts too slowly to stay"]}}, "log10_of_the_precursor's_uptake_on_Cu(111)_over_that_on_SiO₂": {"without the inhibitor": {"r²SCAN+rVV10": [1.7, 2.8, 3.5], "rev-vdW-DF2": [2.6, 2.6, 2.4], "optB88-vdW": [0.1, 0.6, 0.8], "spread": [2.5, 2.2, 2.7]}}, "at_250_C": {"the inhibitor": "By r²SCAN+rVV10, on Cu(111) the inhibitor stays, and on SiO₂ it reacts too slowly to stay. On Cu(111) heat breaks up a better-held molecule of the layer in very roughly 10^2 s (C₄H₉S* → C₄H₉* + S*, +1.4 eV), though its fragments lie so high, where its path ended, that they would nearly always rejoin. What that leaves can differ from the calculated gap.", "without the inhibitor": "By r²SCAN+rVV10, on Cu(111) the precursor is taken up by reacting (SiH(NMe₂)₃ → Si(NMe₂)₃* + H*), at about 10^4 s⁻¹. On Cu(111) that holds only if the H that it loses doesn't return. On SiO₂ the precursor is taken up by reacting (O–H* + SiH(NMe₂)₃ → O–SiH(NMe₂)₂* + HNMe₂), at about 10^1 s⁻¹. Its calculated uptake is at least tenfold faster on Cu(111) by r²SCAN+rVV10 and rev-vdW-DF2, but within tenfold on the two by optB88-vdW. It's over 1 s⁻¹ on both by all 3 methods."}}, "run_times": {"about": "Measured hours of all the calculations that this pair draws on, most of which other records share. A card is a GPU.", "programs": ["dft", "dft", "PET-MAD-S 1.6.0", "dft-python", "simple-dftd3 1.7"], "r²SCAN+rVV10": {"core_hours": 1541.76}, "rev-vdW-DF2": {"core_hours": 216.93}, "optB88-vdW": {"core_hours": 189.54}, "HSE06-D3(BJ)": {"core_hours": 0.22, "card_hours": 0.14}, "ωB97M-V": {"core_hours": 0.72, "card_hours": 0.26}, "searches, and other runs": {"core_hours": 847.64, "card_hours": 0.22}}}